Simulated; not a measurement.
{"formula": "La2Ni4Ge3Sb", "space_group": "P4mm", "property": "electric field gradients and quadrupole couplings", "method": {"name": "r²SCAN", "program": "our DFT code", "known_error": "In our tests on 74 crystals, 83 quadrupole couplings of various elements lay typically 10% from the measured ones, and within 25% four times in five, though small ones can be far off."}, "notes": ["The gradients are for atoms at rest. Vzz is the tensor's principal value of largest size. A coupling is the size of eQVzz/h, for the isotope's tabulated quadrupole moment Q (Stone, IAEA, INDC(NDS)-0833, 2021). A site's number counts its element's sites in the structure's order.", "Spin–orbit coupling is left out, which can move the gradients at and beside Sb. In our tests it moved some heavy elements' by next to nothing, and Bi's in Bi₂Se₃ by over half."], "caution": "Some of these results are doubtful; see the notes after them.", "structure": {"cell": {"a": 4.233, "c": 10.123}, "sites": [["La", "1a", 0, 0, 0], ["La", "1b", 0.5, 0.5, 0.486], ["Ni", "2c", 0.5, 0, 0.242], ["Ni", "2c", 0.5, 0, 0.7242], ["Ge", "1a", 0, 0, 0.3518], ["Ge", "1a", 0, 0, 0.6169], ["Ge", "1b", 0.5, 0.5, 0.1387], ["Sb", "1b", 0.5, 0.5, 0.8562]], "relaxed_in": "r²SCAN", "starting_structure": "a calculated one, made by putting other elements into a structure from the Materials Project or the Crystallography Open Database and relaxing it with the learned potential PET-OMat"}, "values": {"sites": {"La1": {"Vzz_1e21_V_per_m2": -0.68, "asymmetry": 0.0, "isotope": "139La", "quadrupole_coupling_size_MHz": 3.4, "highest_NQR_line_MHz": 0.729}, "La2": {"Vzz_1e21_V_per_m2": -2.04, "asymmetry": 0.0, "isotope": "139La", "quadrupole_coupling_size_MHz": 10.2, "highest_NQR_line_MHz": 2.18}, "Ni1": {"Vzz_1e21_V_per_m2": -0.63, "asymmetry": 0.65, "isotope": "61Ni", "quadrupole_coupling_size_MHz": 2.47, "highest_NQR_line_MHz": 1.32}, "Ni2": {"Vzz_1e21_V_per_m2": 0.9, "asymmetry": 0.09, "isotope": "61Ni", "quadrupole_coupling_size_MHz": 3.51, "highest_NQR_line_MHz": 1.76}, "Ge1": {"Vzz_1e21_V_per_m2": 8.48, "asymmetry": 0.0, "isotope": "73Ge", "quadrupole_coupling_size_MHz": 40.2, "highest_NQR_line_MHz": 6.7}, "Ge2": {"Vzz_1e21_V_per_m2": 9.41, "asymmetry": 0.0, "isotope": "73Ge", "quadrupole_coupling_size_MHz": 44.6, "highest_NQR_line_MHz": 7.43}, "Ge3": {"Vzz_1e21_V_per_m2": 12.8, "asymmetry": 0.0, "isotope": "73Ge", "quadrupole_coupling_size_MHz": 60.4, "highest_NQR_line_MHz": 10.1}, "Sb": {"Vzz_1e21_V_per_m2": 18.2, "asymmetry": 0.0, "Vzz_axis": "along c", "isotope": "121Sb", "quadrupole_coupling_size_MHz": 239, "highest_NQR_line_MHz": 71.8}}}, "ground_state": {"method": "r²SCAN", "program": "our DFT code", "energy_above_hull_meV_per_atom": 40, "magnetic_order": "none"}, "notes_on_the_results": {"notes": ["By Löwdin's projections, Sb's p orbital along the axis of Vzz holds 1.08 electrons, and the two across it 1.28 each on average. These counts move charge from anions to cations, so they compare only between sites with like neighbours, and to about 0.03 electron. In our tests such counts followed large changes of a gradient, but not always those of about 10%.", "The gradient at Ni1 and Ni2 is less sure than the known error says. In our repeats of gradients over 0.3 × 10²¹ V/m² that passed our other checks, our DFT code's and VASP's sizes differed by over a quarter at 17 of 48 sites of Ni and 12 of 44 of Ir, against 4% of all others.", "At La1, La2, Ni1, Ni2, Ge1, Ge2 and Ge3, a coarser mesh of k-points may change the gradient by up to a quarter, or by 0.04 × 10²¹ V/m² where it is small."]}, "run_times": {"this_property": ["Our DFT code, r²SCAN single point with electric field gradients (10 atoms, 2,250 k-points): 48 s on 16 vCPUs (AMD EPYC).", "Our DFT code, r²SCAN single point with electric field gradients (10 atoms, 1,024 k-points): 71 s on 4 vCPUs (AMD EPYC).", "Our DFT code, r²SCAN single point (10 atoms, 486 k-points): 60 s on 4 vCPUs (AMD EPYC).", "Together these used 22 vCPU-minutes."]}}